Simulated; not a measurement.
{"property": "core-level binding energies and their shifts (XPS)", "surface": "aminated monoclinic HfO₂(001), with 3.8 bridging NH₂ and 3.8 bridging OH per nm²", "species": "Hhfac (hexafluoroacetylacetone (enol)), adsorbed whole. 1 of its O is bonded to 1 Hf of the surface; 1 of its C is bonded to 1 N of the surface. Within the slab 1 Hf–N bond opened.", "structure_from": "r²SCAN+rVV10 in our DFT code relaxed it, after a search with a learned potential. It's the lowest structure found in which the adsorbate stays whole, but the search also met a lower product of a reaction. In that functional it lies at -1.15 eV from the clean slab and the free adsorbate.", "series": ["Core levels after adsorption of Hhfac on monoclinic HfO₂(001), changing how the surface is ended"], "slab": "The slab was cut from the bulk crystal, with 4 trilayers, of which the lowest is held. NH₃ was split on it, at places that were sought with the learned potential PET-MAD and ranked in r²SCAN+rVV10. Its back has the same ending, which is held too. Here its cell has 26 H, 8 N, 66 O, 32 Hf, 5 C and 6 F in all, on 1.06 nm², which makes 0.95 of the added species per nm². The clean face is metastable, as a rearranged form of a slab of 128 atoms lies about 0.5 eV lower in r²SCAN+rVV10.", "definition": "A binding energy is the energy that takes one electron out of that atom's core shell, with the other electrons relaxed and the nuclei held, as in the main line of an X-ray photoelectron spectrum (XPS). It counts from the clean face's vacuum level, with the substrate's own lines held where they are on the clean face, as spectra are aligned in practice. A measured spectrum counts from the sample's Fermi level, and so lies several eV lower, so it's the distances between the lines here, the substrate's included, that compare with one. A shift is this line less the other, so that a positive one is a higher binding energy. Its initial-state part is the change in the depth of the shell's Kohn–Sham level without a hole, and its final-state part is the rest, which is negative where the hole is better screened. Satellites, multiplets and vibrations are left out.", "method": "Plane-wave PAW DFT in VASP 6.6.1, in r²SCAN, HSE06 and PBEsol, all on that one structure, with a cutoff of 450 eV, real-space projectors, Gaussian smearing of 0.05 eV, the Γ point, and the Coulomb kernel cut off across the vacuum. The PAW files are H, N_GW, O, Hf_sv_GW, C and F. Each energy is the difference of two self-consistent total energies, with and without the hole (ΔSCF). The hole is spherical and has no spin, and the rest of the core is frozen. The runs have no spin. The electron leaves the slab. Our own classical correction turns the thin slab, with a hole in every cell, into a thick solid with one hole. It treats the hole as a charge in a layered dielectric (after Komsa and Pasquarello, Phys. Rev. Lett. 110, 095505, 2013), whose permittivity is the slab's own answer to a field in r²SCAN. With a hole the bands' fillings are held, with few or no empty bands, so VASP's warnings of too few bands and of their order are expected. The energy is minimised until a step gains under 3 meV, or for at most 16 steps (twice, if those still gain over 30), in PBEsol from the ground state's orbitals, and then in each other functional from the last one's. That aims at the state which grows out of the ground state, though where the hole pulls an empty level down, electrons can drift into it. Charges are Bader's, from critic2, and count the hole's own. They're only a rough guide to a shift, since a hole makes its atom's basin swell, and the border between two atoms of one element moves easily. So a species' gain of Bader electrons overstates what the hole draws from the slab, most of all where its atom is bonded to the surface. A bond here is a distance within about 0.4 Å of the sum of two covalent radii.", "scale": "The calculation gives only differences, so each functional is made to match one measured line of each element, which no shift depends on: O 1s at 539.9 eV in H2O gas (as given by Ozaki et al., 2016); C 1s at 290.84 eV in CH4 gas (as given by Wang and Chong, 2025); F 1s at 694.31 eV in HF gas (as given by Beach, 1985); Hf 4f7/2 at 14.2 eV from the Fermi level in hafnium (as given by the X-Ray Data Booklet), with HSE06 made to match r²SCAN on HfCl4 gas instead; N 1s at 405.52 eV in NH3 gas (as given by Jana and Herbert, 2023). ", "known_errors": "Our lab check was on OH, water and small molecules on oxides, half of them on TiO₂. r²SCAN missed 14 measured shifts between two lines of one element in one sample by 0.30 eV on average, or 11% of their mean size (HSE06 by 0.31 eV and PBEsol by 0.29 eV), and by 1.1 at most, and had the right sign in 14 of the 14 of 0.2 eV or more. It missed 4 distances between lines of unlike elements by 0.34 eV on average, or 0.16% (HSE06 by 0.26 eV and PBEsol by 0.53 eV), and by 0.5 at most. That met our own marks. It had no case like this one, with such a species on this sort of substrate, so these values' errors may be larger. A transition metal's own line in a compound is less sure: r²SCAN missed 6 measured shifts of Ti, Cr, Fe and Co between gases by 0.45 eV on average, or 18% (HSE06 by 0.30 eV). The scale of Hf is set in a metallic crystal, and carries over to other materials less well. On such scales r²SCAN's binding energies of gases were off from measurements by -0.1 to +0.1 eV for Sn, -1.2 to -0.3 eV for Ti, -1.1 to -0.3 eV for Cr, +0.3 to +0.4 eV for Fe and +0.2 to +0.9 eV for Co (at most 0.3%), and no other element was tested. A distance between such a line and another element's has that error too, and shifts between like compounds should be surer. On the molecules by which we chose the PAW files, r²SCAN's shifts differed on average from those of all-electron PySCF, whose whole core relaxes, by 0.03 eV for O (2%; 8 molecules; 0.05 eV in the final-state part alone), 0.05 eV for C (1%; 10 molecules; 0.03 eV in the final-state part alone), 0.03 eV for F (3%; 8 molecules; 0.01 eV in the final-state part alone), 0.04 eV for Hf (2%; 3 molecules; 0.25 eV in the final-state part alone) and 0.04 eV for N (1%; 8 molecules; 0.02 eV in the final-state part alone). In tests on a few insulators and semiconductors, a line moved by 0.03 eV on average and 0.16 at most with the holes twice as far apart, at the same coverage (21 holes, in PBEsol); by 0.03 eV on average and 0.10 at most with a thicker slab (9 holes, in PBEsol); by 0.01 eV on average and 0.08 at most with a finer k-mesh (15 holes, in PBEsol); by 0.03 eV on average and 0.13 at most with a cutoff of 600 eV and exact projectors (9 holes, in r²SCAN). Between our thin slabs of one compound, the distance of the substrate's own lines from each other varies by up to about 0.4 eV (0.7 in SrTiO₃). No shift of a surface species from a free molecule was checked against measurements, and such a one also has the error of the face's vacuum level. The lines are for this coverage, and include the field of the species in the other cells. In three PBEsol tests outside metals, a quarter of the coverage moved a line by 0.14 to 0.37 eV, or 14 to 27% of the species' change to the vacuum level. A line also depends on its structure: bonds 0.02 Å shorter moved one molecule's Hf 4f by 0.22 eV.", "substrate": {"about": "Its own lines are of a hole on one atom near the clean slab's middle, which is only 5 Å under its outermost atoms, moved by their initial-state shifts to the mean of that element's atoms there.", "binding_energy_eV": {"Hf 4f7/2": {"r²SCAN": 20.8, "HSE06": 20.77, "PBEsol": 20.41}, "O 1s": {"r²SCAN": 534.71, "HSE06": 534.7, "PBEsol": 534.81}}, "standard_deviation_of_those_atoms'_levels_in_r²SCAN_eV": {"Hf": 0.02, "O": 0.16}, "electronic_permittivity_in_the_slab's_middle_in_r²SCAN": 4.3, "change_of_the_vacuum_level_from_the_clean_face's_in_r²SCAN_eV": 1.13}, "lines": [{"line": "O 1s", "atom": "O1", "which_is": "O in Hhfac, bonded to C, and to Hf of the surface", "atoms_like_it_with_itself": 1, "bond_lengths_ang": {"C": [1.38], "surface Hf": [2.16]}, "hydrogen_bonds": ["accepted from O, 1.67 Å from the H"], "height_over_the_clean_face's_outermost_heavy_atom_ang": 0.8, "binding_energy_eV": {"r²SCAN": 535.41, "HSE06": 535.4, "PBEsol": 535.51}, "shifts": [{"from": "the substrate's own line", "eV": {"r²SCAN": 0.7, "HSE06": 0.7, "PBEsol": 0.7}, "initial-state_part_in_r²SCAN_eV": -0.18, "final-state_part_in_r²SCAN_eV": 0.88}, {"from": "free Hhfac's O bonded to C", "eV": {"HSE06": -3.51, "PBEsol": -3.44}, "initial-state_part_in_r²SCAN_eV": -2.35, "final-state_part_in_r²SCAN_eV": -1.15}], "in_r²SCAN": {"bader_charge_without_and_with_the_hole_e": [-1.21, -0.72], "species'_gain_of_bader_electrons_with_the_hole": 0.28, "correction_for_the_hole's_images_already_included_eV": 3.46}}, {"line": "C 1s", "atom": "C2", "which_is": "C in Hhfac, bonded to O and 2 C, and to N of the surface", "atoms_like_it_with_itself": 1, "bond_lengths_ang": {"O": [1.38], "C": [1.51, 1.55], "surface N": [1.5]}, "height_over_the_clean_face's_outermost_heavy_atom_ang": 1.6, "binding_energy_eV": {"r²SCAN": 292.39, "HSE06": 292.55, "PBEsol": 292.34}, "shifts": [{"from": "free Hhfac's C bonded to O and 2 C (the one at 294.47 eV in r²SCAN, 1.23, 1.43 and 1.54 Å from its heavy neighbours)", "eV": {"r²SCAN": -2.08, "HSE06": -2.18, "PBEsol": -2.03}, "initial-state_part_in_r²SCAN_eV": -0.92, "final-state_part_in_r²SCAN_eV": -1.16}], "in_r²SCAN": {"bader_charge_without_and_with_the_hole_e": [0.97, -0.16], "species'_gain_of_bader_electrons_with_the_hole": 0.59, "correction_for_the_hole's_images_already_included_eV": 3.57}}, {"line": "F 1s", "atom": "F3", "which_is": "F in Hhfac, bonded to C", "atoms_like_it_with_itself": 6, "bond_lengths_ang": {"C": [1.34]}, "height_over_the_clean_face's_outermost_heavy_atom_ang": 4.1, "binding_energy_eV": {"r²SCAN": 692.6, "HSE06": 692.65, "PBEsol": 692.57}, "shifts": [{"from": "free Hhfac's F bonded to C (the mean of 6 such atoms, at 694.49 eV in r²SCAN, which lie from 694.41 to 694.63)", "eV": {"r²SCAN": -1.89, "HSE06": -1.88, "PBEsol": -1.88}, "initial-state_part_in_r²SCAN_eV": -1.23, "final-state_part_in_r²SCAN_eV": -0.66}], "in_r²SCAN": {"bader_charge_without_and_with_the_hole_e": [-0.67, 0.07], "species'_gain_of_bader_electrons_with_the_hole": 0.11, "range_of_the_like_atoms'_initial-state_shifts_from_this_one_eV": [-0.16, 0.21], "correction_for_the_hole's_images_already_included_eV": 3.96}}, {"line": "O 1s", "atom": "O4", "which_is": "O in Hhfac, bonded to H and C", "atoms_like_it_with_itself": 1, "bond_lengths_ang": {"H": [1.0], "C": [1.34]}, "hydrogen_bonds": ["donated to O, 1.67 Å from the H"], "height_over_the_clean_face's_outermost_heavy_atom_ang": 2.5, "binding_energy_eV": {"r²SCAN": 537.44, "HSE06": 537.43, "PBEsol": 537.42}, "shifts": [{"from": "the substrate's own line", "eV": {"r²SCAN": 2.73, "HSE06": 2.74, "PBEsol": 2.6}, "initial-state_part_in_r²SCAN_eV": 1.12, "final-state_part_in_r²SCAN_eV": 1.61}, {"from": "free Hhfac's O bonded to H and C", "eV": {"r²SCAN": -2.99, "HSE06": -2.98, "PBEsol": -2.98}, "initial-state_part_in_r²SCAN_eV": -2.06, "final-state_part_in_r²SCAN_eV": -0.93}], "in_r²SCAN": {"bader_charge_without_and_with_the_hole_e": [-1.21, -0.72], "species'_gain_of_bader_electrons_with_the_hole": 0.16, "correction_for_the_hole's_images_already_included_eV": 3.68}}, {"line": "C 1s", "atom": "C5", "which_is": "C in Hhfac, bonded to 3 F and C", "atoms_like_it_with_itself": 2, "bond_lengths_ang": {"F": [1.33, 1.34, 1.36], "C": [1.55]}, "height_over_the_clean_face's_outermost_heavy_atom_ang": 2.5, "binding_energy_eV": {"r²SCAN": 296.38, "HSE06": 296.65, "PBEsol": 296.19}, "shifts": [{"from": "free Hhfac's C bonded to 3 F and C (the one at 298.76 eV in r²SCAN, 1.32, 1.34, 1.35 and 1.54 Å from its heavy neighbours)", "eV": {"r²SCAN": -2.38, "HSE06": -2.4, "PBEsol": -2.36}, "initial-state_part_in_r²SCAN_eV": -1.21, "final-state_part_in_r²SCAN_eV": -1.17}], "in_r²SCAN": {"bader_charge_without_and_with_the_hole_e": [1.83, 0.91], "species'_gain_of_bader_electrons_with_the_hole": 0.2, "correction_for_the_hole's_images_already_included_eV": 3.68}}, {"line": "C 1s", "atom": "C6", "which_is": "C in Hhfac, bonded to 2 C and O", "atoms_like_it_with_itself": 1, "bond_lengths_ang": {"C": [1.34, 1.5], "O": [1.34]}, "height_over_the_clean_face's_outermost_heavy_atom_ang": 2.9, "binding_energy_eV": {"r²SCAN": 291.21, "HSE06": 291.34, "PBEsol": 291.16}, "shifts": [{"from": "free Hhfac's C bonded to O and 2 C (the one at 294.33 eV in r²SCAN, 1.31, 1.36 and 1.52 Å from its heavy neighbours)", "eV": {"r²SCAN": -3.12, "HSE06": -3.14, "PBEsol": -3.1}, "initial-state_part_in_r²SCAN_eV": -2.16, "final-state_part_in_r²SCAN_eV": -0.96}], "in_r²SCAN": {"bader_charge_without_and_with_the_hole_e": [0.46, -0.53], "species'_gain_of_bader_electrons_with_the_hole": 0.2, "correction_for_the_hole's_images_already_included_eV": 3.72}}, {"line": "C 1s", "atom": "C7", "which_is": "C in Hhfac, bonded to H and 2 C", "atoms_like_it_with_itself": 1, "bond_lengths_ang": {"H": [1.08], "C": [1.34, 1.51]}, "height_over_the_clean_face's_outermost_heavy_atom_ang": 2.5, "binding_energy_eV": {"r²SCAN": 289.01, "HSE06": 289.11, "PBEsol": 289.05}, "shifts": [{"from": "free Hhfac's C bonded to H and 2 C", "eV": {"r²SCAN": -2.78, "HSE06": -2.73, "PBEsol": -2.76}, "initial-state_part_in_r²SCAN_eV": -1.61, "final-state_part_in_r²SCAN_eV": -1.17}], "in_r²SCAN": {"bader_charge_without_and_with_the_hole_e": [0.16, -1.18], "species'_gain_of_bader_electrons_with_the_hole": 0.18, "correction_for_the_hole's_images_already_included_eV": 3.72}}, {"line": "Hf 4f7/2", "atom": "Hf8", "which_is": "surface Hf bonded to 5 O and N, and to O of the species", "atoms_like_it_with_itself": 1, "bond_lengths_ang": {"O": [2.0, 2.01, 2.13, 2.16, 2.3], "N": [2.44], "species O": [2.16]}, "height_over_the_clean_face's_outermost_heavy_atom_ang": -1.1, "binding_energy_eV": {"r²SCAN": 20.69, "HSE06": 20.67, "PBEsol": 20.3}, "shifts": [{"from": "the substrate's own line", "eV": {"r²SCAN": -0.11, "HSE06": -0.1, "PBEsol": -0.11}, "initial-state_part_in_r²SCAN_eV": -0.24, "final-state_part_in_r²SCAN_eV": 0.13}], "in_r²SCAN": {"bader_charge_without_and_with_the_hole_e": [2.62, 2.75], "correction_for_the_hole's_images_already_included_eV": 3.18}}, {"line": "N 1s", "atom": "N9", "which_is": "surface N bonded to 2 H and Hf, and to C of the species", "atoms_like_it_with_itself": 1, "bond_lengths_ang": {"H": [1.01, 1.02], "Hf": [2.44], "species C": [1.5]}, "height_over_the_clean_face's_outermost_heavy_atom_ang": 0.7, "binding_energy_eV": {"r²SCAN": 404.24, "HSE06": 404.34, "PBEsol": 404.2}, "in_r²SCAN": {"bader_charge_without_and_with_the_hole_e": [-1.25, -1.27], "correction_for_the_hole's_images_already_included_eV": 3.42}}, {"line": "Hf 4f7/2", "atom": "Hf10", "which_is": "surface Hf bonded to 6 O", "atoms_like_it_with_itself": 1, "bond_lengths_ang": {"O": [1.99, 2.0, 2.11, 2.14, 2.14, 2.21]}, "height_over_the_clean_face's_outermost_heavy_atom_ang": -1.7, "binding_energy_eV": {"r²SCAN": 20.85, "HSE06": 20.84, "PBEsol": 20.46}, "shifts": [{"from": "the substrate's own line", "eV": {"r²SCAN": 0.04, "HSE06": 0.07, "PBEsol": 0.05}, "initial-state_part_in_r²SCAN_eV": -0.12, "final-state_part_in_r²SCAN_eV": 0.16}], "in_r²SCAN": {"bader_charge_without_and_with_the_hole_e": [2.61, 2.76], "correction_for_the_hole's_images_already_included_eV": 3.09}}], "agreement_of_the_functionals": {"shifts_whose_sign_they_agree_on": 10, "shifts_whose_sign_they_disagree_on": 0, "other_shifts_within_0.1_eV_of_zero_in_one_or_more": 1, "their_mean_span": "0.05 eV, or 2% of the shifts' mean size"}, "clean_face's_top_atoms'_binding_energies_in_r²SCAN_eV": ["N bonded to 2 H and 2 Hf, 0.0 Å deep: 402.16", "Hf bonded to 5 O and N, 1.3 Å deep: 20.60", "O bonded to H and 2 Hf, 0.9 Å deep: 535.74", "Hf bonded to 6 O and N, 1.6 Å deep: 20.81", "O bonded to 2 Hf, 0.4 Å deep: 534.07", "O bonded to 3 Hf, 1.8 Å deep: 534.58", "O bonded to 4 Hf, 2.9 Å deep: 535.05"], "structure": {"about": "In Å, with z along the outward normal. The atoms with lines are numbered, and the rest of the species and the slab's nearest atoms follow.", "cell_ang": [[10.179, 0.0, 0.0], [0.0, 10.368, 0.0], [0.0, 0.0, 27.0]], "atoms": ["O1 0.00 0.00 0.00", "C2 -0.73 -0.86 0.81", "F3 -3.48 1.18 3.31", "O4 -0.42 1.88 1.69", "C5 0.24 -1.65 1.72", "C6 -1.48 1.14 2.05", "C7 -1.71 -0.13 1.69", "Hf8 -0.79 -0.42 -1.97", "N9 -1.41 -1.84 -0.09", "Hf10 -3.02 -3.19 -2.51", "C -2.44 1.92 2.89", "F -2.95 2.96 2.18", "F -1.85 2.45 3.97", "F -0.44 -2.44 2.57", "F 1.05 -2.46 1.00", "F 1.02 -0.83 2.43", "H -2.58 -0.64 2.06", "H 0.05 1.32 1.02", "H -2.38 -1.94 0.18", "H -0.99 -2.77 -0.06", "O -4.75 -4.15 -2.69", "O -2.45 0.45 -1.27", "O -2.15 -4.42 -1.20", "O 0.35 1.10 -2.63", "O -4.01 -1.52 -1.65", "O -1.44 -1.96 -3.28", "O -3.71 -2.48 -4.41", "O 1.03 -1.58 -1.81", "H 1.53 -0.97 -1.23", "H -0.94 -7.90 -0.55", "O -1.93 -4.65 -3.76", "H 2.99 -1.85 -0.01", "O -1.87 0.57 -3.74", "H -2.17 -7.04 0.02", "H -3.40 -0.73 -1.44", "N 3.50 -2.13 -0.84", "N -1.68 -7.26 -0.84", "H -3.51 4.38 -1.23", "O 2.87 0.49 -1.24", "Hf -2.94 2.02 -2.41", "Hf -5.44 -3.54 -4.71", "Hf -0.87 -5.67 -2.13"]}, "run_times": ["the ground state of a slab in VASP, in PBEsol and then r²SCAN and then HSE06, with its answer to a field (143 atoms): 4,673 s on 16 vCPUs (Intel Xeon).", "a core hole of a slab in VASP, in PBEsol and then r²SCAN and then HSE06, 10 runs (143 atoms): 1,440 to 2,573 s each on 16 vCPUs (AMD EPYC, Intel Xeon)."]}